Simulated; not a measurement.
{"formula": "C24H26Cl14N4Si", "space_group": "C2/m", "property": "refractive index and optical absorption", "method": {"name": "r²SCAN+rVV10 by independent particles, moved to HSE06's gap, without excitons, local fields, phonons or spin–orbit coupling", "program": "dft", "known_error": "In our tests on three crystals of molecules or rare-gas atoms the refractive index was 6 to 9% too high, partly because their relaxed cells are denser than the measured ones."}, "notes": ["Local fields, which are strong in a molecule or a molecular ion, would lower the index most along its bonds, and can halve the birefringence.", "The onsets rest on HSE06's gap, which is too narrow in such crystals, and leave out excitons, which lower a real edge and so take back much of that error, or reverse it. In our two tests, that gap lay 0.3 and 0.4 eV above the measured edge of absorption.", "Coordinates of k are in the reciprocal axes of the conventional cell.", "The remaining notes are on the crystal's structure and ground state.", "In a crystal of molecules, the gap in r²SCAN+rVV10 was typically 35 to 45% narrower than by G₀W₀ in our tests."], "values": {"refractive_index_at_long_wavelengths": 1.71, "electronic_permittivity": 2.93, "refractive_index_at_589_nm": 1.74, "refractive_index_at_589_nm_by_polarisation": {"at 40° from c": 1.69, "along b": 1.72, "at 29° from a": 1.82}, "birefringence_at_long_wavelengths": 0.119, "birefringence_at_589_nm": 0.129, "abbe_number": 31, "onset_of_direct_absorption_at_1_per_μm_eV": 4.02, "onset_above_band_gap_eV": 0.15, "onset_of_direct_absorption_at_10_per_μm_eV": 5.27, "direct_absorption_at_589_nm_per_μm": 0, "efficiency_of_an_ideal_solar_cell_0.5_μm_thick_by_direct_absorption_percent": 0.0}, "structure": {"cell": {"a": 10.425, "b": 14.852, "c": 12.056, "beta": 100.97}, "sites": [["N", "4g", 0, 0.1326, 0], ["N", "4i", 0.1321, 0, 0.1411], ["H", "4g", 0, 0.3917, 0], ["H", "4i", -0.0102, 0, 0.2391], ["H", "4i", 0.1047, 0, 0.9331], ["H", "4i", 0.151, 0, 0.4219], ["H", "4i", 0.2843, 0, 0.0527], ["H", "4i", 0.3889, 0, 0.4154], ["H", "4i", 0.4574, 0, 0.2263], ["H", "8j", 0.15, 0.3051, 0.8997], ["H", "8j", 0.1461, 0.1372, 0.906], ["H", "8j", 0.1878, 0.3813, 0.2554], ["Si", "2a", 0, 0, 0], ["C", "4g", 0, 0.3188, 0], ["C", "4i", 0.0944, 0, 0.2417], ["C", "4i", 0.1843, 0, 0.3421], ["C", "4i", 0.2602, 0, 0.1367], ["C", "4i", 0.3166, 0, 0.338], ["C", "4i", 0.3553, 0, 0.234], ["C", "8j", 0.082, 0.1781, 0.9467], ["C", "8j", 0.0838, 0.2711, 0.9448], ["C", "8j", 0.2203, 0.3338, 0.3244], ["Cl", "4i", 0.3373, 0, 0.859], ["Cl", "8j", 0.1129, 0.1437, 0.6207], ["Cl", "8j", 0.124, 0.3504, 0.4289], ["Cl", "8j", 0.2009, 0.2221, 0.2715]], "relaxed_in": "r²SCAN+rVV10", "starting_structure": "a measured one from the Crystallography Open Database"}, "ground_state": {"method": "r²SCAN+rVV10", "program": "dft", "energy_above_hull_meV_per_atom": 312, "magnetic_order": "none"}, "notes_on_the_results": {"notes": ["Every transition is moved up by 0.95 eV, which makes the least direct gap 3.88 eV, as in HSE06. That is also its band gap.", "The transition across r²SCAN+rVV10's least direct gap, at the zone-boundary point k = (0.5, 0.5, 0), is forbidden or nearly so: its Kane energy 2|p|²/m is under 0.01 eV. The first transition at that point whose mean Kane energy is 1 eV or more lies 1.76 eV higher.", "The polarisations' onsets lie close together: their spread, from where one reaches 1 per μm to where all do, is 0.07 eV.", "Up to 11 eV, the mean ε₂, smoothed by 0.1 eV, has peaks of 0.22 at 4.1 eV, 0.33 at 4.6 eV, 2.6 at 6.3 eV and 2.3 at 6.9 eV."]}, "run_times": {"this_property": ["HSE06 single point with band energies (69 atoms, 8 k-points, bands at 3 k-points): 35 s on 32 vCPUs (Intel Xeon).", "r²SCAN+rVV10 single point with independent-particle optics (69 atoms, 18 k-points, 320 bands, k·p interpolation between the k-points): 97 s on 16 vCPUs (Intel Xeon).", "r²SCAN+rVV10 single point with independent-particle optics (69 atoms, 18 k-points, 1 k-point for the optics, 105 empty bands): 47 s on 16 vCPUs (Intel Xeon).", "Together these used 57 vCPU-minutes."]}}